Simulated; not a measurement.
{"fragment": "Rh(acac)(cod)", "formula": "RhC13H19O2", "abbreviations": {"acac": "acetylacetonate, C5H7O2", "cod": "1,5-cyclooctadiene, C8H12"}, "face": "Rh(211)", "about": "Part of a network of reactions for the thermal atomic layer deposition of Rh on itself. The slab was cut from the crystal at rev-vdW-DF2's lattice (a = 3.811 Å), and is 8.4 Å thick, with its lowest 50% of atoms held. It has (111) terraces three atoms wide, between (100) steps. In rev-vdW-DF2's tests of this slab with Cl, CO and an adatom, a finer k-mesh than the energies' moved an energy of adsorption by up to 0.02 eV (1.3%), a wider cell (where the site was the same) by 0.006 eV (0.4%), and more held layers by 0.03 eV (1.7%), where the percentages are of those energies' mean size. The clean slab has no moment in rev-vdW-DF2, but r²SCAN+rVV10 has a magnetic state that is 2 meV an atom lower, which isn't used.", "method": "Plane-wave PAW DFT. rev-vdW-DF2 made the structures and vibrations, from starts that learned potentials proposed, and r²SCAN+rVV10, optB88-vdW and RPBE are single points on those structures. optB88-vdW is close kin to rev-vdW-DF2, so their agreement shows little, and RPBE has no dispersion, so it binds large fragments too weakly. A star marks what is adsorbed. Each fragment is alone in its cell on a clean face, where a film that grows is crowded and rough. Energies are electronic, with no zero-point energy unless they say so. The slab is Rh120, with its lowest 60 atoms held, in a cell of 1.78 nm² by 27.5 Å, with a dipole correction. Its k-mesh is 2×2 shifted for structures and 2×2 shifted for energies, which are extrapolated from a Gaussian smearing of 0.2 eV. Each energy had a search for lower electronic states. rev-vdW-DF2's also tested for a magnet, and the other methods have spin only where it found one. Free molecules and solids were relaxed in rev-vdW-DF2 too, in cells and meshes of their own, and each method has one cutoff for them and the slab. Atoms count as bonded within 1.22 times the sum of their covalent radii plus 0.1 Å, and hollows of different stacking aren't told apart. Wavenumbers are with the slab held still, so by the reduced mass the stretch of a bond to one of its atoms is too low, by up to about half where that atom is much the lighter.", "search": "The learned potential PET-MAD relaxed 112 starts, which were made by bringing the free molecule down onto the face, and as that could put its centre on the slab, 72 more that were docked. It then tried 96 changes to the lowest. Another learned potential relaxed 144 more starts. DFT relaxed 5 of the proposed structures. Its state came from none of those searches' starts, but from a second search or a saddle's descent.", "known_errors": ["Against 9 binding energies of H, O and small molecules on Ru, Rh and Ir, derived from measurements, the mean absolute error was 0.33 eV (29% of the mean size) in rev-vdW-DF2, 0.49 (43%) in r²SCAN+rVV10, 0.33 (29%) in optB88-vdW and 0.29 (25%) in RPBE. In rev-vdW-DF2, all of them were too strong. RPBE's error is mostly that of NH₃ and two alkanes, which it binds too weakly or not at all. In rev-vdW-DF2, 7 differences between them of over 0.2 eV (0.61 on average) were 25% off, and 100% had the right sign. So rev-vdW-DF2 missed our pass mark (0.2 eV and 25%, with differences under 50% off and 85% right in sign). Trends between faces are barely tested. No measured case had a halogen, a precursor or a large ligand, or was on Mo or a compound.", "In all 26 whole reactions that were checked against tabulated enthalpies (of metal halides, carbonyls and RuO₄), all four methods put the way from the gaseous precursor to the film too far uphill, by a mean 1.6 to 1.9 eV a molecule (47% to 57% of the mean size). Their spread doesn't show this error, and how it's shared among the steps is unknown.", "A random 75 early fragments were searched again, about three times as hard and from another seed. In rev-vdW-DF2 that found a state over 0.1 eV lower (3% of a mean formation energy) in 6 of them, by at most 0.8 eV. The larger ones among them had had about 50 to 65 starts on PET-MAD, where later ones have 112."], "first_starts_that_became_something_else_on_PET-MAD": {"Rh(cod)* + acac*": 2, "Rh(cyclo[CCH2CH2CHCHCH2CH2CH])(acac)* + H*": 1}, "adsorption_energy_eV": {"reaction": "Rh(acac)(cod)(g) → Rh(acac)(cod)*", "rev-vdW-DF2": -3.51, "r²SCAN+rVV10": -4.26, "optB88-vdW": -3.45, "RPBE": -0.16, "range": "4.10 eV, 144% of their mean size (0.81 eV without RPBE)", "signs": "agree"}, "formation_energy_eV": {"reaction": "Rh(solid) + 13 CH4(g) + 2 H2O(g) → Rh(acac)(cod)* + 18.5 H2(g)", "rev-vdW-DF2": 10.03, "r²SCAN+rVV10": 10.9, "optB88-vdW": 9.88, "RPBE": 15.51, "range": "5.63 eV, 49% of their mean size (1.02 eV without RPBE)", "signs": "agree"}, "desorption": {"about": "Whole, by detailed balance with an ideal gas, assuming that every collision sticks with no barrier, on 15 sites a nm². It may react sooner. The adsorbate's atoms vibrate harmonically on a rigid slab, with imaginary modes and those under 50 cm⁻¹ raised to that, which understates the entropy of what is loosely bound.", "°C": [200, 300, 400], "rev-vdW-DF2_zero_point_change_on_adsorbing_eV": -0.16, "free_energy_of_adsorption_at_10_Pa_eV": {"rev-vdW-DF2": [-2.12, -1.8, -1.49], "r²SCAN+rVV10": [-2.86, -2.55, -2.24], "optB88-vdW": [-2.06, -1.75, -1.44]}, "log10_rate_constant_per_s": {"rev-vdW-DF2": [-18.9, -12.2, -7.6], "r²SCAN+rVV10": [-26.8, -18.8, -13.2], "optB88-vdW": [-18.3, -11.8, -7.2], "range": [8.5, 7.0, 6.0]}, "unbound_at_this_structure_or_too_weakly_bound_for_a_rate_in": ["RPBE"]}, "in_rev-vdW-DF2": {"bonded": "Rh to 5 Rh; C to 1 Rh (×4); O to 1 Rh (×2); H to 1 Rh", "bonds_to_the_slab_Å": {"Rh1–Rh(s)": [2.64, 2.68, 2.79, 2.82, 2.91], "C6–Rh(s)": [2.33], "O7–Rh(s)": [2.13], "C8–Rh(s)": [2.16], "C10–Rh(s)": [2.35], "O15–Rh(s)": [2.06], "C18–Rh(s)": [2.11], "H19–Rh(s)": [1.96]}, "own_bonds_Å": {"C2–C6": 1.51, "Rh1–O7": 2.27, "C6–O7": 1.34, "C6–C8": 1.44, "C8–C10": 1.46, "C10–C11": 1.51, "C10–O15": 1.3, "Rh1–C16": 2.11, "C16–C18": 1.49, "C18–H19": 1.16, "C18–C20": 1.52, "C20–C23": 1.55, "Rh1–C26": 2.24, "C23–C26": 1.52, "Rh1–C28": 2.13, "C26–C28": 1.42, "C28–C30": 1.52, "C16–C33": 1.53, "C30–C33": 1.55}, "bader_charge_e": -0.49, "bader_charges_e": {"Rh1": 0.35, "C2": 0.02, "C6": 0.58, "O7": -1.03, "C8": -0.11, "C10": 0.68, "C11": 0.01, "O15": -1.03, "C16": -0.06, "C18": -0.13, "C20": 0.04, "C23": 0.04, "C26": -0.12, "C28": -0.07, "C30": 0.05, "C33": 0.04}, "work_function_eV": {"clean": 5.14, "with_it": 4.25}, "d_band_centre_of_the_bonded_atoms_when_clean_eV": -1.7, "largest_move_of_a_slab_atom_Å": 0.12, "wavenumbers_cm-1": "41 55 68 76 92 101 123 134 140 147 149 155 195 217 220 232 252 263 285 296 308 314 336 356 379 392 422 452 477 484 515 551 565 602 621 668 758 772 789 803 824 841 842 855 860 909 943 949 953 972 980 985 987 993 1032 1046 1069 1106 1117 1123 1158 1179 1189 1192 1201 1233 1260 1262 1286 1296 1312 1326 1334 1336 1342 1343 1399 1402 1409 1415 1417 1418 1426 1428 1429 1448 2321 2697 2873 2881 2896 2897 2900 2918 2924 2931 2954 2972 2974 2991 2996 3005 3027 3037 3060", "poses_and_their_eV_above_it_on_the_structures_mesh": [["Rh to 5 Rh; C to 1 Rh (×4); O to 1 Rh (×2); H to 1 Rh", 0.0], ["Rh to 1 Rh; C to 1 Rh (×3); O to 1 Rh (×2)", 0.57], ["Rh to 3 Rh; C to 1 Rh (×3); O to 1 Rh (×2); H to 1 Rh", 0.6], ["Rh to 1 Rh; C to 1 Rh (×3); O to 1 Rh; H to 1 Rh", 0.76]], "structure_Å": "Rh1 0.00 0.00 1.06; C2 2.92 -1.84 2.44; H3 3.82 -2.47 2.52; H4 2.50 -1.72 3.46; H5 2.17 -2.36 1.82; C6 3.24 -0.47 1.89; O7 2.21 0.29 1.50; C8 4.54 0.08 2.18; H9 5.25 -0.58 2.69; C10 4.90 1.49 2.13; C11 6.32 1.87 2.50; H12 6.39 1.93 3.60; H13 6.57 2.85 2.08; H14 7.04 1.12 2.14; O15 4.00 2.43 2.08; C16 -0.36 1.85 2.00; H17 0.21 2.57 1.37; C18 -1.82 2.04 1.83; H19 -2.04 3.18 1.77; C20 -2.71 1.44 2.91; H21 -2.35 1.77 3.90; H22 -3.74 1.82 2.80; C23 -2.77 -0.11 2.86; H24 -3.05 -0.48 3.87; H25 -3.60 -0.41 2.19; C26 -1.53 -0.87 2.43; H27 -1.77 -1.93 2.15; C28 -0.26 -0.72 3.04; H29 0.36 -1.62 3.11; C30 0.01 0.36 4.07; H31 -0.83 0.42 4.77; H32 0.89 0.09 4.67; C33 0.26 1.73 3.39; H34 1.34 1.88 3.27; H35 -0.10 2.56 4.03; Rh(s) -0.08 1.41 -1.39; Rh(s) 0.47 -1.27 -1.38; Rh(s) 2.32 0.53 -0.62; Rh(s) -2.27 1.01 0.05; Rh(s) -1.73 -1.70 0.04; Rh(s) 4.70 -0.41 0.08; Rh(s) 4.25 2.34 0.04; Rh(s) -2.81 3.61 0.03"}, "run_times": ["a search for a fragment's poses with the learned potential PET-MAD (155 atoms): 2,779 s on 16 vCPUs (AMD EPYC).", "relaxations with a learned potential, and not DFT (155 atoms): 71 s on one shared H100.", "rev-vdW-DF2 relaxation of a slab, 6 runs (120 to 155 atoms): 124 to 1,921 s each on 16 vCPUs (AMD EPYC, Intel Xeon).", "rev-vdW-DF2 single point on a slab, with a search for lower electronic states, 3 runs (120 to 155 atoms): 92 to 774 s each on 16 vCPUs (AMD EPYC, Intel Xeon).", "r²SCAN+rVV10 single point on a slab, with a search for lower electronic states, 2 runs (120 to 155 atoms): 231 to 379 s each on 16 vCPUs (AMD EPYC).", "optB88-vdW single point on a slab, with a search for lower electronic states, 2 runs (120 to 155 atoms): 150 to 195 s each on 16 vCPUs (AMD EPYC).", "RPBE single point on a slab, with a search for lower electronic states, 2 runs (120 to 155 atoms): 76 to 129 s each on 16 vCPUs (AMD EPYC, Intel Xeon).", "rev-vdW-DF2 force constants of an adsorbate by finite differences in the DFT code, 6 runs (155 atoms): 2,004 to 8,197 s each on 16 vCPUs (AMD EPYC, Intel Xeon)."]}